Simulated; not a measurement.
{"formula": "KSr2AcS4", "space_group": "P2/m", "property": "spin–orbit splittings at the band edges", "method": {"name": "r²SCAN with spin–orbit coupling", "program": "dft", "known_error": "In our tests on 11 semiconductors with no atom heavier than tellurium, r²SCAN's split-off energies were typically 5% under the measured ones (in Carrier and Wei, arXiv:cond-mat/0403409), while its gaps are usually too narrow, and its spin splittings have had only one test against measurement (Sakano et al., arXiv:1205.3005)."}, "notes": ["The bands, and so the gap, were made self-consistent with spin–orbit coupling, with no atom moved.", "The crystal has an inversion, which with time reversal keeps every level twofold, so no band's spins are split.", "The remaining notes are on the crystal's structure and ground state.", "The gap in r²SCAN+rVV10 is typically 20 to 30% too narrow, by our tests."], "structure": {"cell": {"a": 7.443, "b": 4.331, "c": 7.44, "beta": 108.69}, "sites": [["K", "1a", 0, 0, 0], ["Sr", "1e", 0.5, 0.5, 0], ["Sr", "1g", 0.5, 0, 0.5], ["Ac", "1f", 0, 0.5, 0.5], ["S", "2m", 0.2512, 0, 0.7417], ["S", "2n", 0.2611, 0.5, 0.2677]], "relaxed_in": "r²SCAN+rVV10", "starting_structure": "a calculated one from the Alexandria database"}, "values": {"r²SCAN_gap_without_the_coupling_eV": 2.16, "r²SCAN_gap_with_the_coupling_eV": 2.14, "valence_top_at": "Γ", "conduction_bottom_at": "Γ", "valence_spin_splitting_meV": 0, "valence_spin_splitting_coefficient_α_eV_Å": 0, "conduction_spin_splitting_meV": 0, "conduction_spin_splitting_coefficient_α_eV_Å": 0}, "ground_state": {"method": "r²SCAN+rVV10", "program": "dft", "energy_above_hull_meV_per_atom": 41, "magnetic_order": "none"}, "notes_on_the_results": {"notes": ["Without the coupling, the valence edge at Γ has three levels within 256 meV. With it, the second pair of levels there lies 76 meV lower than the first, and the third 269 meV lower. The closest fit to one threefold level has a split-off energy of 82 meV. That doesn't count as a value, since the fit misses one of the levels by 13 meV.", "Without the coupling, the conduction edge isn't a threefold level that lies clear of the other bands, so it gets no split-off energy."]}, "run_times": {"this_property": ["r²SCAN single point, 2 runs (8 atoms): 10 s (48 k-points) and 24 s (168 k-points) on 4 vCPUs (Intel Xeon).", "r²SCAN single point with band energies, 2 runs (8 atoms, 48 k-points): 12 s (bands at 12 k-points) and 40 s (bands at 108 k-points) on 4 vCPUs (Intel Xeon).", "r²SCAN+SOC single point with band energies (8 atoms, 48 k-points, with a search for the band edges over many further k-points): 3.0 min on 16 vCPUs (Intel Xeon).", "Together these used 53 vCPU-minutes."]}}